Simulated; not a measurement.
{"title": "A matched pair for the selective deposition of HfO₂: HfCl₄, with FC₆H₄NH₂ as the inhibitor, on Cu(111) and on HfO₂", "precursor": "HfCl₄ [hafnium tetrachloride]", "inhibitor": "FC₆H₄NH₂ [4-fluoroaniline]", "series": ["Selective deposition: HfCl₄ [hafnium tetrachloride], after each inhibitor, on two surfaces. The first is bare Cu(111), and the second is amorphous HfO₂ with 6.7 OH per nm²"], "method": "Plane-wave PAW DFT, on periodic slabs. Learned potentials quenched any glass and proposed the poses and paths, and r²SCAN+rVV10 refined the lowest, so it gives the structures, bond lengths and charges. The other functionals' energies are single points on those structures, with hybrids only where the slab has a gap. A lower pose or path may exist, and only a few sorts of first reaction were searched. On a layer those were up to three sorts at what is left of the surface, and one attack on the inhibitor.", "known_errors": "Such calculations failed our test of whether they predict a measured selectivity. A kinetic rule, which we fixed beforehand, turned their energies into a call of growth on one surface, on the other, or with no selectivity. It was right for 22 of 50 published cases (44%), where always saying “no selectivity” is right for 25. Of the 25 selective cases it got 6 and had 3 backwards, and it called 9 of the other 25 selective. Where all the functionals agreed it was right for 19 of 38. On 24 further cases it got 11, as does that same guess. This tests the slabs, the energies and that rule together, and says nothing of any one energy's accuracy. The simpler comparisons of rates that are given here weren't tested themselves, and neither they nor the methods' agreement should be read as a forecast of whether or where a film grows. Each surface is one small, ideal patch, which is taken to stay as it is. A rate is that of the most reactive site that was found, however scarce, so a face with few such sites can seem as reactive as one with many. Steps, grain boundaries, dirt, later reactions, the precursor's decomposition in the gas and the growth of nuclei are left out, so a ratio of first steps' rates isn't a film's selectivity. This method's transition states missed our check against measurements: r²SCAN+rVV10 put 18 of 19, mostly of small molecules on silicon and metals, lower against the gas than experiments do, and was off by 0.38 eV on average (76% of their mean size, or 3.7 decades in a rate at 250 °C), and rev-vdW-DF2 by 0.30 eV (59%). A second check judged r²SCAN+rVV10's mean errors by pass marks that we fixed beforehand. Its measurements are mostly of small molecules, and its desorptions mostly of weakly bound ones, near 200 K. The 55 free-energy barriers to desorption from metals were 22% off, mostly too high, which passes, but is no better than guessing one value for all (rev-vdW-DF2 was 30% off, mostly too low, and misses). Without Au and Ag r²SCAN+rVV10's error is 32%, which would miss. The 31 on bare oxides and graphite were 18% off, which passes (rev-vdW-DF2 was 29% off, and misses). The 20 prefactors of desorption were 1.5 decades off, mostly too high, which only just passes, but is no better than guessing one value for all. The 16 free-energy barriers to a first reaction on metals were 26% off, mostly too low, which misses (rev-vdW-DF2 was 26% off, mostly too low, and misses). The 14 free-energy barriers to a layer's decomposition on metals were 51% off, mostly too high, which misses, and is no better than guessing one value for all (rev-vdW-DF2 was 50% off, and misses). The worst was four times too high, in a perfect layer that left its fragments no free site, and 3 more layers gave no value. The 10 chances that a precursor reacts at a collision were 4.2 decades off, too high in 8, which misses, and is no better than guessing one value for all (rev-vdW-DF2 was 4.0 decades off, too high in 8, and misses). About half of those references are our estimates from the dose that saturates a face, whereas the calculation is for its best site. The 12 chances that H₂ or CH₄ reacts at a collision with a metal were 1.6 decades off, too high in 12, which passes (rev-vdW-DF2 was 1.0 decades off, too high in 10, and passes). The 43 full layers' densities were 27% off, which misses. On metals the outcome was right for 42 of 43 molecules that react on heating, and 18 of 27 that leave whole, which misses. Another 5 of its slowest cases hadn't ended. No rate was checked for a precursor of Mo, Ru or Hf, on a native oxide, or for any precursor on a layer.", "definitions": "Energies are electronic ones, in eV, with no zero-point term. A binding energy, a top and a reaction energy count from the surface and the molecule apart, and are negative where they lie lower. A reaction's top is its highest saddle, or what stands in for one, and its products may lie higher still. Its barrier is that top above the whole molecule's bound state, as it's given. No barrier was searched between that state and the gas or a path's start, so the desorption barrier is taken as the binding's size. A reaction's values are those of the site where its path was followed, and its product may lie lower at another. A table of the fastest reaction's rates takes each method's own fastest at each temperature. But on a layer each reaction's way in from the gas was followed too, and gives the top where it's the harder step. A layer's loss counts from the intact layer, with any co-reactant apart. It's that of one of the better-held molecules, so a weaker one may go sooner, and the last ones later. A method that has no value for it is given r²SCAN+rVV10's in the fates. Those and the uptakes are a freshly dosed layer's, before any co-reactant. A star marks what is bound to the surface, and ·H a molecule or ligand that has taken up a hydrogen.", "rates": {"about": "Rates are by transition-state theory, from each named method's energies on r²SCAN+rVV10's structures, with a value for each temperature. The spread is the range of the methods' logarithms. rev-vdW-DF2 and optB88-vdW are close kin, so their agreement shows little. Gases are ideal, with their translation, rigid rotation, symmetry number and spin. Calculated vibrations are r²SCAN+rVV10's harmonic ones, of the whole molecule and of the surface's light atoms that it engages. A small imaginary one counts as real, and any under 50 cm⁻¹ is raised to that. Vibrations from the clean face are r²SCAN+rVV10's harmonic ones for the same sort of state without the inhibitor, so they leave out any entropy that crowding takes. Estimated vibrations come from a rule of ours, which turns a gas's rigid motions into soft vibrations and is fitted to calculated ones, so their prefactors are only typical ones. On 919 calculated states, most of them outside that fit, it misses the free energy's thermal part by 12% on average (about 13-fold in a rate at 280 °C), and by far more with bulky ligands, so it's shifted to match a like calculated state where there is one. Every site is taken to cover 0.2 nm², to match the calculated one, to ignore its neighbours and to trap each molecule that strikes it while it's empty. Desorption follows from that by detailed balance. “At once” marks a constant over kT/h, about 10¹³ s⁻¹, where this theory fails and no spread is given. A reaction's rate is how fast an unreacted site is converted for good, if that were its only reaction. A product can fall back until its by-product leaves, or until a further step uses it up, which is assumed to take a second. Only the time that a site spends unreacted is counted, so a rate can exceed that step's. A layer's group that leaves as a molecule counts as lost only once it's in the gas. An H atom that splits off an arriving molecule on a metal is assumed not to return. The rate includes the wait for a molecule, so it can't exceed the collisions, and methods that all reach that limit may still differ on the barrier. Tunnelling, other conformers and a weakly bound molecule's free gliding are left out, so the spread isn't the whole error. These are single steps on an ideal face, and not rates of growth.", "celsius": [150, 250, 350], "pressures_Pa": {"precursor": 10, "inhibitor": 100}}, "surfaces": {"Cu(111)": {"is": "bare Cu(111)", "work_function_eV": {"r²SCAN+rVV10": 4.93}}, "HfO₂": {"is": "amorphous HfO₂ with 6.7 OH per nm²", "note": "This is one patch of 1.2 nm² of one glass, whose sites differ from each other and from other patches'.", "slab's_band_edges_from_the_vacuum_eV": {"r²SCAN+rVV10": {"highest_filled": -5.69, "lowest_empty": -1.4}, "HSE06-D3(BJ)": {"highest_filled": -6.39, "lowest_empty": -1.07}}}}, "precursor_on_the_clean_surfaces": {"Cu(111)": {"cell": "0.88 nm², 64 atoms before the gas, 4×4 k-points and 510 eV", "whole_molecule": {"held_by": "4 bonds between its Hf and the face's Cu and 3 bonds between its Cl and the face's Cu", "shortest_distances_Å": {"its Hf to the face's Cu": 2.51, "its Cl to the face's Cu": 2.43}, "its_most_stretched_bond": "Hf–Cl, by 8%", "bader_charge_of_the_bound_molecule_e": -0.3, "binding_energy_eV": {"rev-vdW-DF2": -0.72, "optB88-vdW": -0.78}, "vibrations": "calculated", "desorption": {"log10_prefactor_per_second_at_250_C": 16.5, "log10_rate_constant_per_second": {"r²SCAN+rVV10": [3.0, 5.6, 7.4], "rev-vdW-DF2": [9.2, 11.6], "optB88-vdW": [8.5, 10.1, 11.1]}}}, "fastest_reaction_by_r²SCAN+rVV10_at_250_C": {"equation": "HfCl₄ → HfCl₃* + Cl*", "doubts": ["Some of these results are doubtful; see the notes after them."], "sort": "scission of its Hf–Cl bond", "lengths_at_its_top_Å": {"Hf–Cl, parting": 2.95}, "bader_charge_of_the_gas's_atoms_at_its_end_e": -0.21, "reaction_energy_eV": {"optB88-vdW": -0.77}, "vibrations": "calculated", "log10_prefactor_per_second_at_250_C": 12.8, "notes_on_the_results": {"doubts": ["By r²SCAN+rVV10 at 250 °C its product mostly falls back, so its rate rests on the assumed further step, and would be higher if that is quicker, as when its parts move apart on the metal or one of them desorbs."]}}}, "HfO₂": {"whole_molecule": {"held_by": "2 bonds between its Hf and the face's O, 1 bond between its Cl and the face's Hf and 2 hydrogen bonds between its Cl and the face's H", "shortest_distances_Å": {"its Hf to the face's O": 2.13, "its Cl to the face's Hf": 2.75, "its Cl to the face's H": 2.24}, "its_most_stretched_bond": "Hf–Cl, by 9%", "bader_charge_of_the_bound_molecule_e": -0.12, "binding_energy_eV": {"r²SCAN+rVV10": -2.85, "rev-vdW-DF2": -2.36, "optB88-vdW": -2.59, "HSE06-D3(BJ)": -3.03, "ωB97M-V": -3.01, "spread": "0.67 eV (24%)"}, "vibrations": "calculated", "desorption": {"log10_prefactor_per_second_at_250_C": 17.6, "log10_rate_constant_per_second": {"r²SCAN+rVV10": [-15.0, -8.7, -4.5], "rev-vdW-DF2": [-9.2, -4.1, -0.6], "optB88-vdW": [-11.9, -6.3, -2.5], "HSE06-D3(BJ)": [-17.2, -10.5, -6.0], "ωB97M-V": [-16.9, -10.3]}}}, "fastest_reaction_by_r²SCAN+rVV10_at_250_C": {"equation": "O–H* + HfCl₄ → O–HfCl₃* + HCl", "sort": "exchange of its Cl with the face's O–H", "lengths_at_its_top_Å": {"O–H, parting": 1.39, "H–Cl, forming": 1.43, "Hf–O, forming": 1.88}, "reaction_energy_with_the_by_product_in_the_gas_eV": {"r²SCAN+rVV10": -1.53, "rev-vdW-DF2": -1.23, "optB88-vdW": -1.38, "HSE06-D3(BJ)": -1.68, "ωB97M-V": -1.65, "spread": "0.45 eV (29%)"}, "desorption_barrier_of_the_by_product_eV": {"r²SCAN+rVV10": 0.39, "rev-vdW-DF2": 0.37, "optB88-vdW": 0.41}, "vibrations": "calculated", "log10_prefactor_per_second_at_250_C": 12.5}, "other_reactions": [{"equation": "HfCl₄ → HfCl₃* + Cl*", "r²SCAN+rVV10": {"reaction_energy_eV": -2.65}, "notes_on_the_results": {"doubts": ["At 250 °C its product mostly falls back."]}}]}}, "inhibitor_on_the_clean_surfaces": {"Cu(111)": {"cell": "0.88 nm², 64 atoms before the gas, 4×4 k-points and 570 eV", "whole_molecule": {"held_by": "1 bond between its N and the face's Cu", "shortest_distances_Å": {"its N to the face's Cu": 2.19}, "bader_charge_of_the_bound_molecule_e": 0.04, "binding_energy_eV": {"r²SCAN+rVV10": -1.18, "rev-vdW-DF2": -0.88, "optB88-vdW": -0.99, "spread": "0.30 eV (25%)"}, "vibrations": "calculated", "desorption": {"log10_prefactor_per_second_at_250_C": 17.4, "log10_rate_constant_per_second": {"r²SCAN+rVV10": [4.6, 7.1, 8.7], "rev-vdW-DF2": [8.2, 10.0, 11.2], "optB88-vdW": [6.9, 10.3]}}}, "fastest_reaction_by_r²SCAN+rVV10_at_250_C": {"equation": "FC₆H₄NH₂ → C₆H₅FN* + H*, by N–H scission", "doubts": ["Some of these results are doubtful; see the notes after them."], "sort": "scission of its N–H bond", "lengths_at_its_top_Å": {"N–H, parting": 1.64}, "bader_charge_of_the_gas's_atoms_at_its_end_e": -0.78, "reaction_energy_eV": {"r²SCAN+rVV10": -0.79, "rev-vdW-DF2": -0.28, "optB88-vdW": -0.32, "spread": "0.51 eV (65%)"}, "vibrations": "calculated", "log10_prefactor_per_second_at_250_C": 13.1, "notes_on_the_results": {"doubts": ["By r²SCAN+rVV10 at 250 °C its H could return within a second, so its rate holds only if that H is carried off.", "Its reaction energy is that of a lower form of the product, to which no way was calculated."]}}, "other_reactions": [{"equation": "FC₆H₄NH₂ → C₆H₅FN* + H*, by C–H scission", "r²SCAN+rVV10": {"reaction_energy_eV": -0.52}}]}, "HfO₂": {"whole_molecule": {"held_by": "1 bond between its N and the face's Hf and 1 hydrogen bond between its H and the face's O", "shortest_distances_Å": {"its N to the face's Hf": 2.46, "its H to the face's O": 1.94}, "bader_charge_of_the_bound_molecule_e": 0.04, "binding_energy_eV": {"r²SCAN+rVV10": -1.42, "optB88-vdW": -1.43, "HSE06-D3(BJ)": -1.54, "ωB97M-V": -1.51}, "vibrations": "calculated", "desorption": {"log10_prefactor_per_second_at_250_C": 18.4, "log10_rate_constant_per_second": {"r²SCAN+rVV10": [3.0, 6.0, 7.9], "rev-vdW-DF2": [5.7, 8.1, 9.8], "optB88-vdW": [2.8, 5.8, 7.8], "HSE06-D3(BJ)": [4.8, 6.9], "ωB97M-V": [1.9, 5.0]}}}, "fastest_reaction_by_r²SCAN+rVV10_at_250_C": {"equation": "OH* + FC₆H₄NH₂ → C₆H₅FN* + H₂O", "doubts": ["Some of these results are doubtful; see the notes after them."], "sort": "condensation of its N–H with the face's O–H group", "lengths_at_its_top_Å": {"N–H, parting": 1.44, "H–O, forming": 1.11, "Hf–N, forming": 2.29}, "the_same_with_the_product_settled_to_a_lower_form_which_the_rates_do_not_use_eV": {"r²SCAN+rVV10": 0.23, "optB88-vdW": 0.24, "HSE06-D3(BJ)": 0.04, "ωB97M-V": 0.19}, "vibrations": "calculated", "log10_prefactor_per_second_at_250_C": 13.1, "notes_on_the_results": {"doubts": ["Its rate has the by-product leave before the product takes its settled form. If the two go together, the reaction may last more readily than its rate says, by up to 3.6 decades in r²SCAN+rVV10 at 250 °C.", "A path with a saddle 0.11 eV lower was passed over, for its poorer product or its other stages."]}}, "other_reactions": [{"equation": "FC₆H₄NH₂ → FC₆H₄NH₂*, which only swaps a proton with the face", "doubts": ["Some of these results are doubtful; see the notes after them."], "r²SCAN+rVV10": {"reaction_energy_eV": -1.39}, "notes_on_the_results": {"doubts": ["At 250 °C its product mostly falls back.", "Its saddle is very loose, or another motion's.", "Bonds other than its own changed too, and the energies include that.", "Its product is the whole molecule again, so its energy is no scission's, and its rate is only that of the swap.", "A path with a saddle 0.22 eV lower was passed over, for its poorer product or its other stages."]}}]}}, "inhibitor_layers": {"Cu(111)": {"form": "a layer of C₆H₅NF from FC₆H₄NH₂, held by N–Cu bonds (FC₆H₄NH₂ → C₆H₅NF* + ½ H₂)", "molecules_in_the_cell": 8, "molecules_per_nm2": 5.4, "height_Å": 6.5, "bonds_to_the_face": {"N–Cu": {"for_each_molecule": 2.0, "mean_Å": 2.04}}, "share_of_the_face_hidden_from_above": 1.0, "widest_opening_from_above_Å": 0.0, "widest_opening_with_one_missing_Å": 2.0, "energy_of_adding_the_first_eV": {"r²SCAN+rVV10": -0.48, "rev-vdW-DF2": -0.09, "optB88-vdW": -0.16, "spread": "0.39 eV (81%)"}, "notes_on_the_results": {"doubts": ["At 200 °C, with the inhibitor at 100 Pa and what it gives off at 0.1 Pa, this layer's free energy is about 1.2 eV a cell above that of the clean face, by r²SCAN+rVV10 and a lone molecule's thermal terms. So it would fill only with more of the inhibitor, or less of that gas."]}}, "HfO₂": {"form": "a layer of C₆H₅NF from FC₆H₄NH₂, held by N–Hf bonds, in place of some of the face's OH (FC₆H₄NH₂ + OH* → C₆H₅NF* + H₂O)", "molecules_in_the_cell": 4, "molecules_per_nm2": 3.3, "height_Å": 3.7, "bonds_to_the_face": {"N–Hf": {"mean_Å": 2.36}, "C–Hf": {"for_each_molecule": 0.2, "mean_Å": 2.8}}, "hydrogen_bonds": {"its N–H to the face's O": {"for_each_molecule": 0.5, "mean_Å": 2.24}}, "share_of_the_face_hidden_from_above": 0.91, "widest_opening_with_one_missing_Å": 2.8, "face's_protons_left_in_the_cell": {"O–H": 3}, "energy_of_adding_the_first_eV": {"r²SCAN+rVV10": 0.23, "optB88-vdW": 0.24, "HSE06-D3(BJ)": 0.04, "ωB97M-V": 0.19}, "loss_by_heat": {"equation": "FC₆H₄NH₂* → FC₆H₄NH₂", "doubts": ["Some of these results are doubtful; see the notes after them."], "note": "In r²SCAN+rVV10 its top is crossed far faster than this, and the rate is set by the escape of what leaves.", "reaction_energy_with_the_by_product_adsorbed_eV": {"r²SCAN+rVV10": -0.03, "rev-vdW-DF2": -0.06, "optB88-vdW": -0.06, "HSE06-D3(BJ)": -0.04, "ωB97M-V": -0.03, "spread": "0.03 eV"}, "reaction_energy_with_the_by_product_in_the_gas_eV": {"r²SCAN+rVV10": 1.27, "optB88-vdW": 1.33, "HSE06-D3(BJ)": 1.38, "ωB97M-V": 1.37}, "vibrations": "calculated", "log10_rate_per_molecule_per_second": {"r²SCAN+rVV10": [3.8, 6.5, 8.3], "rev-vdW-DF2": [6.0, 8.3, 9.8], "optB88-vdW": [2.8, 5.7, 7.6], "HSE06-D3(BJ)": [2.4, 5.4, 7.4], "ωB97M-V": [2.6, 5.5, 7.5], "spread": [3.6, 2.4]}, "notes_on_the_results": {"doubts": ["Its saddle is very loose, or another motion's."]}}}}, "precursor_on_a_full_layer": {"Cu(111)": {"note": "These take the layer as given, though r²SCAN+rVV10 doesn't show it to stay at 350 °C.", "cell": "1.48 nm², with 212 atoms in the slab and its layer, 2×2 k-points and a cutoff of 570 eV", "not_searched": ["The products of scission of its Hf–Cl bond didn't keep their bonds as DFT relaxed them."], "whole_molecule": {"held_by": "bonding of its Hf to an inhibitor's F", "shortest_distances_Å": {"its Hf to an inhibitor's F": 2.57}, "height_of_its_Hf_above_the_undisturbed_layer's_highest_heavy_atom_Å": 2.3, "bader_charge_of_the_bound_molecule_e": 0.03, "binding_energy_eV": {"r²SCAN+rVV10": -0.47, "rev-vdW-DF2": -0.37, "optB88-vdW": -0.56, "spread": "0.19 eV (40%)"}, "vibrations": "estimated", "desorption": {"log10_prefactor_per_second_at_250_C": 16.8, "log10_rate_constant_per_second": {"r²SCAN+rVV10": [12.0, 12.9, "at once"], "rev-vdW-DF2": ["at once", "at once", "at once"], "optB88-vdW": [10.9, 12.0, 12.8]}}}}, "HfO₂": {"note": "These take the layer as given, though r²SCAN+rVV10 doesn't show it to stay at 150 or 250 or 350 °C.", "doubts": ["Some of these results are doubtful; see the notes after them."], "whole_molecule": {"held_by": "bonding of its Hf to an inhibitor's F", "shortest_distances_Å": {"its Hf to an inhibitor's F": 2.4}, "height_of_its_Hf_above_the_undisturbed_layer's_highest_heavy_atom_Å": 0.2, "bader_charge_of_the_bound_molecule_e": -0.01, "binding_energy_eV": {"r²SCAN+rVV10": -0.76, "rev-vdW-DF2": -0.58, "optB88-vdW": -0.82, "HSE06-D3(BJ)": -0.72, "ωB97M-V": -0.84, "spread": "0.26 eV (34%)"}, "vibrations": "estimated", "desorption": {"log10_prefactor_per_second_at_250_C": 18.2, "log10_rate_constant_per_second": {"r²SCAN+rVV10": [9.3, 11.0, 12.2], "rev-vdW-DF2": [11.4, 12.7, "at once"], "optB88-vdW": [8.6, 10.4, 11.7], "HSE06-D3(BJ)": [9.8, 11.4, 12.5], "ωB97M-V": [8.4, 10.3, 11.6], "spread": [3.0, 2.4, null]}}}, "notes_on_the_results": {"doubts": ["The whole precursor also has a lower state between the inhibitors. In r²SCAN+rVV10 it lies at -1.72 eV from the gas, and a held structure on that way in at -0.42. The rates don't wait in it, and so may be too high where it's cool."]}}}, "precursor_on_a_layer_with_one_molecule_missing": {"Cu(111)": {"note": "These take the layer as given, though r²SCAN+rVV10 doesn't show it to stay at 350 °C.", "cell": "1.48 nm², with 199 atoms in the slab and its layer, 2×2 k-points and a cutoff of 570 eV", "whole_molecule": {"held_by": "bonding of its Hf to an inhibitor's F", "shortest_distances_Å": {"its Hf to an inhibitor's F": 2.58}, "height_of_its_Hf_above_the_undisturbed_layer's_highest_heavy_atom_Å": 2.1, "bader_charge_of_the_bound_molecule_e": 0.02, "binding_energy_eV": {"r²SCAN+rVV10": -0.48, "rev-vdW-DF2": -0.35, "optB88-vdW": -0.54, "spread": "0.19 eV (40%)"}, "vibrations": "estimated", "desorption": {"log10_prefactor_per_second_at_250_C": 16.8, "log10_rate_constant_per_second": {"r²SCAN+rVV10": [11.9, 12.8, "at once"], "rev-vdW-DF2": ["at once", "at once", "at once"], "optB88-vdW": [11.1, 12.2, 13.0]}}}, "other_reactions": [{"equation": "HfCl₄ → HfCl₃* + Cl*", "doubts": ["Some of these results are doubtful; see the notes after them."], "r²SCAN+rVV10": {"reaction_energy_eV": 0.18}, "notes_on_the_results": {"doubts": ["At 250 °C its product mostly falls back.", "The search moved inhibitors by up to 2.7 Å across the face, and the energies include that. No barrier to those moves was calculated, so the layer may block more than this shows."]}}]}, "HfO₂": {"note": "These take the layer as given, though r²SCAN+rVV10 doesn't show it to stay at 150 or 250 or 350 °C.", "doubts": ["Some of these results are doubtful; see the notes after them."], "whole_molecule": {"held_by": "bonding of its Hf to the face's O, bonding of its Hf to an inhibitor's N, bonding of its Cl to the face's Hf and hydrogen bonding of its Cl to the face's H", "shortest_distances_Å": {"its Cl to the face's Hf": 2.81, "its Hf to an inhibitor's N": 2.3, "its Hf to the face's O": 2.08}, "height_of_its_Hf_above_the_undisturbed_layer's_highest_heavy_atom_Å": -3.0, "bader_charge_of_the_bound_molecule_e": -0.16, "binding_energy_eV": {"r²SCAN+rVV10": -2.77, "rev-vdW-DF2": -2.33, "optB88-vdW": -2.57, "HSE06-D3(BJ)": -3.02, "ωB97M-V": -3.03, "spread": "0.70 eV (25%)"}, "vibrations": "estimated", "desorption": {"log10_prefactor_per_second_at_250_C": 18.2, "log10_rate_constant_per_second": {"r²SCAN+rVV10": [-14.3, -8.1, -3.9], "rev-vdW-DF2": [-9.1, -3.9, -0.3], "optB88-vdW": [-11.9, -6.1, -2.3], "HSE06-D3(BJ)": [-17.3, -10.5], "ωB97M-V": [-17.4, -6.0]}}}, "fastest_reaction_by_r²SCAN+rVV10_at_250_C": {"equation": "O–H* + HfCl₄ → O–HfCl₃* + HCl", "sort": "exchange of its Cl with the face's O–H", "lengths_at_its_top_Å": {"O–H, parting": 2.24, "H–Cl, forming": 1.3, "Hf–O, forming": 2.0}, "reaction_energy_with_the_by_product_in_the_gas_eV": {"r²SCAN+rVV10": -1.21, "rev-vdW-DF2": -1.02, "optB88-vdW": -1.26, "HSE06-D3(BJ)": -1.48, "ωB97M-V": -1.42, "spread": "0.46 eV (38%)"}, "vibrations": "calculated and from the clean face and estimated", "log10_prefactor_per_second_at_250_C": 13.1}, "other_reactions": [{"equation": "HfCl₄ → HfCl₃* + Cl*", "doubts": ["Some of these results are doubtful; see the notes after them."], "r²SCAN+rVV10": {"reaction_energy_eV": -1.89}, "notes_on_the_results": {"doubts": ["At 250 °C its product mostly falls back.", "Other bonds changed too, or an inhibitor was pushed up, and the energies include that."]}}], "notes_on_the_results": {"doubts": ["A proton of the surface has already moved in the bound state, from which no path was searched, so a barrier from it is an upper limit, and a rate that waits on it a lower one.", "Other bonds changed too, or an inhibitor was pushed up, and the energies include that."]}}}, "comparison": {"about": "These are calculated steps on ideal slabs, and no forecast of whether or where a film grows, even where the methods agree. A rule that we built on such steps called 22 of 50 published cases of selective deposition rightly (44%), where always saying “no selectivity” gets 25. What follows comes from the same states as the rates above. The precursor's uptake is how often an empty site gains it for at least a second. Where the bound molecule stays that long, every collision is assumed to count, less any that a calculated saddle before that state turns back. Otherwise it's the collisions times the chance of its likeliest reaction that leaves its central atom there. It has a range where a product can fall back or carry that atom off, or where the whole molecule, if it ignored its neighbours, would fill most sites but leaves within a second, as the further step that uses that state up takes a second or no time. Where r²SCAN+rVV10 has a by-product leave within that second, its calculated exit is the further step, and gives no range. By our own criterion the inhibitor stays where a lone molecule takes the layer's form within 100 s at 100 Pa, and then can't return to the gas within a second. A form that loses an H to a metal, or an acidic one to a bare metallic nitride's N or a metal's adsorbed O (whose hop to the metal is assumed), stays instead unless it's over 0.2 eV uphill in free energy, with that H adsorbed or gone as H₂ at 0.1 Pa, and always where we lack the H's energy. The layer is then taken to be complete, unless heat removes one of its molecules, or takes one over the top of a scission on a metal (other than a β hydrogen's), within a second, which may only thin it, and the precursor then has no rate. Nor has it where a form that wouldn't last crosses such a top, or loses one of two fragments other than H, sooner than it returns to the gas. Otherwise, where no form stays the surface is taken to be clean, though a few molecules may still break there, and where only another form does, whose layer wasn't calculated, the precursor has no rate. A layer is full by our own cut-off on what a further molecule gains, and a missing molecule's site is as it was before the inhibitor came. Further bonds, cross-links and reactions of a molecule's leftover ligands are left out, and only a few sorts of loss were searched. A form that has given off a by-product is assumed not to return, though on a hydroxylated oxide it might, by taking a neighbouring OH's proton.", "the_inhibitor's_fate": {"Cu(111)": {"note": "These leave out its decomposition, which has no calculated rate.", "r²SCAN+rVV10": ["stays but may not fill its layer", "stays only if its by-product can't return", "doesn't stay"], "rev-vdW-DF2": ["doesn't stay", "doesn't stay", "doesn't stay"], "optB88-vdW": ["doesn't stay", "doesn't stay", "doesn't stay"]}, "HfO₂": {"r²SCAN+rVV10": ["has no known fate (its layer's energies and a lone molecule's disagree)", "thins or decomposes", "thins or decomposes"], "rev-vdW-DF2": ["has no known fate (its layer's energies and a lone molecule's disagree)", "thins or decomposes", "thins or decomposes"], "optB88-vdW": ["has no known fate (its layer's energies and a lone molecule's disagree)", "thins or decomposes", "thins or decomposes"], "HSE06-D3(BJ)": ["has no known fate (its layer's energies and a lone molecule's disagree)", "thins or decomposes", "thins or decomposes"], "ωB97M-V": ["has no known fate (its layer's energies and a lone molecule's disagree)", "thins or decomposes", "thins or decomposes"]}}, "log10_of_the_precursor's_uptake_on_Cu(111)_over_that_on_HfO₂": {"without the inhibitor": {"r²SCAN+rVV10": ["-3.0 to 0.0", "-5.5 to 0.0", "-7.2 to 0.0"], "rev-vdW-DF2": ["-8.8 to 0.0", "-10.2 to 0.0", "-11.1 to -0.1"], "optB88-vdW": ["-8.1 to 0.0", "-9.6 to 0.0", "-10.6 to 0.0"], "spread": [5.8, 4.7, 3.9]}}, "at_250_C": {"the inhibitor": "By r²SCAN+rVV10, on Cu(111) the inhibitor stays only if its by-product can't return, and on HfO₂ it thins or decomposes. On Cu(111) the layer's form lasts only if the H that it loses is carried off. On Cu(111) the full layer's free energy is about 1.7 eV a cell above that of the clean face, with its by-product at 0.1 Pa, so it may not fill. On Cu(111) no rate is given for the layer's loss by heat or H₂O. On HfO₂ heat removes a better-held molecule of the layer in very roughly 10^-6 s (FC₆H₄NH₂* → FC₆H₄NH₂, +1.3 eV). What that leaves can differ from the calculated gap. By rev-vdW-DF2 and optB88-vdW, on Cu(111) it doesn't stay.", "without the inhibitor": "By r²SCAN+rVV10, on Cu(111) the precursor is taken up by reacting (HfCl₄ → HfCl₃* + Cl*), at about 10^-1 s⁻¹, or at about 10^4 s⁻¹ if that product, which can fall back, is used up at once. On HfO₂ the precursor binds by 2.8 eV and stays, and is assumed to be taken up at every collision, which is an upper limit, as any barrier on its way in is left out. Its calculated uptake is left undecided between the two by all 3 methods."}}}